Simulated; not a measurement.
{"formula": "BiSbO4", "space_group": "C2/c", "property": "relaxed structure and ground state", "method": {"name": "vdW-DF-cx", "program": "VASP 6.6.1", "in_general": "The crystal is relaxed with density functional theory in VASP, a plane-wave PAW code, using vdW-DF-cx, a nonlocal van der Waals functional, with spin. DFT starts from a learned potential's guess (PET-MAD or PET-OMat) where that lies near the starting structure, and from the starting structure too where the guess goes far. A few collinear magnetic orders are tried wherever a moment survives, and the relaxation keeps the starting symmetry unless such an order lowers it. All this is at 0 K, for perfectly ordered crystals, without zero-point energy, spin–orbit coupling or a Hubbard U. VASP gives the energies, forces and stresses, and our own optimiser moves the atoms and the cell, with the stress corrected for the finite cutoff.", "caveats": ["Spin–orbit coupling, which is left out, may narrow this gap. In our tests on 266 insulators with bismuth, pooled over methods from PBE and r²SCAN to hybrids and G₀W₀, it took 0.45 eV off the gap in the median, and up to 1.7."]}, "structure": {"cell": {"a": 12.022, "b": 4.949, "c": 5.475, "beta": 106.5}, "sites": [["Bi", "4e", 0, 0.2467, 0.25], ["Sb", "4c", 0.25, 0.25, 0], ["O", "8f", 0.0951, 0.0947, 0.9633], ["O", "8f", 0.1844, 0.4447, 0.6647]], "relaxed_in": "vdW-DF-cx", "starting_structure": "a measured one from the Crystallography Open Database", "before_relaxation": {"space_group": "C2/c", "cell": {"a": 12.029, "b": 4.878, "c": 5.452, "beta": 105.29}, "sites": [["Bi", "4e", 0, 0.2375, 0.25], ["Sb", "4c", 0.25, 0.25, 0], ["O", "8f", 0.095, 0.091, 0.966], ["O", "8f", 0.188, 0.458, 0.678]]}}, "values": {"volume_Å3_per_atom": 13.02, "density_g_per_cm3": 8.39, "formation_energy_eV_per_atom": -1.449, "band_gap_eV": 2.77, "least_direct_gap_eV": 2.81, "magnetic_order": "none"}, "measured": ["Measured at 293 K: a = 12.029 Å, b = 4.878 Å, c = 5.452 Å and β = 105.29° (Acta Chemica Scandinavica, 1995; COD 1558107). The relaxed volume is 1.2% larger. In the measured cell, the relaxed fractional coordinates put every atom within 0.10 Å of its measured place."], "notes_on_the_results": {"notes": ["Relaxed BiSbO₄: space group C2/c, 12 atoms in the primitive cell, 13.02 Å³ per atom, 8.39 g/cm³", "Neighbours: Bi has 8 O (4 at 2.18 to 2.31 and 4 at 2.84 to 2.86 Å). Sb has 6 O (2 at 1.97, 2 at 2.02 and 2 at 2.03 Å) [SbO₆ octahedron, angles 82 to 98°]. O1 has 1 Sb at 1.97 Å and 2 Bi at 2.18 and 2.31 Å. O2 has 2 Sb at 2.02 and 2.03 Å (131° apart) and 2 Bi at 2.84 and 2.86 Å. The shortest Bi–Sb distance is 3.64 Å, Bi–Bi 3.67 Å and Sb–Sb 3.69 Å.", "Formation energy: −1.449 eV per atom, from rhombohedral Bi (space group R-3m), rhombohedral Sb (space group R-3m) and O₂ molecules.", "Magnetism: no moments survive from a start with parallel spins.", "Band gap (vdW-DF-cx): 2.77 eV, indirect, from a point near k = (0, 0.09, 0) to the zone-boundary point k = (1, 0, 0). The least direct gap is 2.81 eV, at a point near k = (0.54, 0, 0.04). Spin–orbit coupling, which is left out, may narrow this gap. In our tests on 266 insulators with bismuth, pooled over methods from PBE and r²SCAN to hybrids and G₀W₀, it took 0.45 eV off the gap in the median, and up to 1.7. Here k is in the reciprocal axes of the conventional cell."]}, "run_times": {"this_calculation": ["VASP, vdW-DF-cx single point, 2 runs (12 atoms): 80 s (36 k-points, spin-polarised, light settings) and 1.7 min (128 k-points) on 16 vCPUs (AMD EPYC).", "The learned potential PET-OMat, finite-difference Hessian to precondition DFT's relaxation (12 atoms): 11 s on 4 vCPUs (AMD EPYC).", "VASP, vdW-DF-cx relaxation (12 atoms, 36 k-points, 4 steps): 2.6 min on 16 vCPUs (AMD EPYC).", "VASP, vdW-DF-cx single point with band energies (12 atoms, 60 k-points, bands at 161 k-points): 3.9 min on 16 vCPUs (Intel Xeon).", "Together these used 2.6 vCPU-hours."]}}